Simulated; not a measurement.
{"formula": "Tl3AgZr2Se6", "space_group": "C2/m", "property": "Bader charges", "method": {"name": "r²SCAN+rVV10, with Bader's analysis of the density", "program": "our DFT code", "known_error": "In our tests on over 100 crystals, our DFT code's and VASP's mean charges of an element differed by 0.01 e in the median, and by about 0.3 e at most, in perchlorates, where our DFT code's match a calculation with all the electrons."}, "notes": ["A Bader charge is not an oxidation state: in a salt it's usually smaller, and in an alloy it also counts how the atoms share the space.", "Our own script averages the atoms' charges, and gives any maximum of the density on a bond between two like atoms of a non-metal or metalloid to those atoms.", "The values leave out spin–orbit coupling.", "The remaining notes are on the crystal's structure and ground state.", "r²SCAN+rVV10 puts Cu's and Ag's filled d levels too high, so such a compound's gap is typically 0.6 to 1.1 eV too narrow, and can close."], "structure": {"cell": {"a": 6.869, "b": 11.896, "c": 7.961, "beta": 106.21}, "sites": [["Tl", "2a", 0, 0, 0], ["Tl", "4g", 0, 0.3424, 0], ["Ag", "2d", 0, 0.5, 0.5], ["Zr", "4h", 0, 0.1675, 0.5], ["Se", "4i", 0.2141, 0, 0.6941], ["Se", "8j", 0.2464, 0.3217, 0.7063]], "relaxed_in": "r²SCAN+rVV10", "starting_structure": "a calculated one from the Alexandria database"}, "values": {"mean_charges_e": {"Tl": 0.57, "Ag": 0.42, "Zr": 2.04, "Se": -1.03}, "mean_basin_volumes_Å3": {"Tl": 28.7, "Ag": 19.8, "Zr": 13.7, "Se": 29.8}}, "ground_state": {"method": "r²SCAN+rVV10", "program": "our DFT code", "energy_above_hull_meV_per_atom": 24, "magnetic_order": "none"}, "run_times": {"this_property": ["Our DFT code, r²SCAN+rVV10 single point with Bader charges (12 atoms, 160 k-points): 20 s on 16 vCPUs (Intel Xeon)."]}}